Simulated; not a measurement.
{"formula": "Ca2YbAsCl3", "space_group": "P4/mmm", "property": "refractive index and optical absorption", "method": {"name": "r²SCAN+rVV10 by independent particles, moved to HSE06's gap, without excitons, local fields, phonons or spin–orbit coupling", "program": "dft", "known_error": "We have no test on compounds of ytterbium, and in our tests on 54 other crystals with direct gaps over 1.2 eV, it missed the refractive index measured below the gap by 3% on average."}, "notes": ["The onsets share the error of HSE06's gap. In our tests on two compounds of divalent ytterbium, HSE06's gap without spin–orbit coupling was 0.3 and 0.85 eV narrower than the measured one.", "HSE06 puts ytterbium's filled 4f levels too high, so a gap that starts from them is too narrow, and far too narrow with the coupling.", "The remaining notes are on the crystal's structure and ground state.", "r²SCAN binds trivalent Yb too weakly, by about 0.6 eV for each Yb atom beyond its usual error, and divalent YbCl₂ by 0.4, in our tests against measurement.", "r²SCAN puts ytterbium's filled 4f states too high, so the real gap may be much wider than r²SCAN's.", "With spin–orbit coupling a gap in r²SCAN+rVV10 is usually too narrow, so it needn't be nearer the real one than the gap without."], "caution": "Some of these results are doubtful; see the notes after them.", "structure": {"cell": {"a": 5.691, "c": 5.688}, "sites": [["Ca", "2e", 0, 0.5, 0.5], ["Yb", "1a", 0, 0, 0], ["As", "1b", 0, 0, 0.5], ["Cl", "1d", 0.5, 0.5, 0.5], ["Cl", "2f", 0, 0.5, 0]], "relaxed_in": "r²SCAN+rVV10", "starting_structure": "a calculated one from the Open Quantum Materials Database"}, "values": {"refractive_index_at_long_wavelengths": 2.24, "electronic_permittivity": 5.03, "refractive_index_at_589_nm": 2.43, "refractive_index_at_589_nm_by_polarisation": {"across c": 2.32, "along c": 2.66}, "birefringence_at_long_wavelengths": 0.228, "birefringence_at_589_nm": 0.344, "abbe_number": null, "onset_of_direct_absorption_at_1_per_μm_eV": 1.8, "onset_above_band_gap_eV": 0.0, "onset_of_direct_absorption_at_10_per_μm_eV": 1.85, "direct_absorption_at_589_nm_per_μm": 21, "efficiency_of_an_ideal_solar_cell_0.5_μm_thick_by_direct_absorption_percent": 27.1}, "ground_state": {"method": "r²SCAN+rVV10", "program": "dft", "energy_above_hull_meV_per_atom": 8, "magnetic_order": "none"}, "notes_on_the_results": {"notes": ["The shift to HSE06's gap, of 1.61 eV, is probably set by d or f levels. It would then be false for the other transitions, and this spectrum far from the real one.", "Every transition is moved up by 1.61 eV, which makes the least direct gap 1.80 eV, as in HSE06. That is also its band gap.", "The transition across r²SCAN+rVV10's least direct gap, at Γ, is weak: its Kane energy 2|p|²/m is 0.29 eV, as a mean over polarisations (0.19 across c and 0.48 along c). Several states lie at each end, and the Kane energy is summed over those at one end. The first transition at that point whose mean Kane energy is 1 eV or more lies 1.80 eV higher. But absorption is strong just above that gap, so the transition across the least direct gap doesn't describe the edge.", "Up to 9 eV, the mean ε₂, smoothed by 0.1 eV, has peaks of 5.0 at 2.1 eV, 3.5 at 7.0 eV and 3.8 at 8.2 eV.", "Light of 589 nm lies above the direct gap, so the index there is the real part of a complex one, which we haven't tested and which can change fast with the wavelength. The mean index doesn't rise from 656 nm to 486, where it is 3.03 and 1.81, so it has no Abbe number.", "The mean indices, the absorption, its onsets and the efficiency are from n and k averaged over the three principal polarisations, whose permittivities are the eigenvalues of the complex tensor. The electronic permittivity is the mean of those eigenvalues in the static limit, and so needn't be the mean index squared. At 589 nm the three polarisations have indices of 2.32, 2.32 and 2.66, and coefficients 4πk/λ of 16, 16 and 32 per μm. Where the polarisations differ much, a real film or powder can be far from their mean, depending on its grains' size and orientation.", "Sunlight (AM1.5G) offers 19.7 mA/cm² above the band gap of 1.80 eV, of which a film 500 nm thick on a mirror, with no reflection at its front, absorbs 19.6. With only the radiative loss of a perfect absorber with that gap, a film's efficiency would be 27.1%. That is as uncertain as the absorption near the edge.", "The shift exceeds the gap that it corrects, so the strength of the absorption near the edge is uncertain. r²SCAN+rVV10 misplaces the f levels of Yb, so the transitions from or to them are unreliable.", "Spin–orbit coupling, which is left out, narrows the least direct gap by 0.41 eV, and may move the onsets by as much. A solar cell's efficiency could be far from this one."]}, "run_times": {"this_property": ["HSE06 single point with band energies (7 atoms, 5×5×5 k-mesh, bands at 5 k-points): 1.8 min on 16 vCPUs (Intel Xeon).", "r²SCAN+rVV10 single point with independent-particle optics (7 atoms, 180 k-points, 45-point k-mesh for the optics, 89 bands, k·p interpolation between the k-points): 53 s on 4 vCPUs (Intel Xeon).", "r²SCAN+rVV10 single point with independent-particle optics (7 atoms, 180 k-points, 1 k-point for the optics, 25 empty bands): 27 s on 4 vCPUs (Intel Xeon).", "Together these used 33 vCPU-minutes."]}}